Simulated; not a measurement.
{"formula": "MgAu2Zn5", "space_group": "Immm", "property": "Bader charges", "method": {"name": "r²SCAN, with Bader's analysis of the density", "program": "our DFT code", "known_error": "In our tests on over 100 crystals, our DFT code's and VASP's mean charges of an element differed by 0.01 e in the median, and by about 0.3 e at most, in perchlorates, where our DFT code's match a calculation with all the electrons."}, "notes": ["Sites are numbered by element in the order of the structure's list, and are given only where an element's atoms differ by 0.05 e or more.", "A Bader charge is not an oxidation state: in a salt it's usually smaller, and in an alloy it also counts how the atoms share the space.", "Our own script averages the atoms' charges, and gives any maximum of the density on a bond between two like atoms of a non-metal or metalloid to those atoms.", "Electrons between the atoms, as in an electride, count as an atom's unless the density has a maximum there.", "The values leave out spin–orbit coupling."], "caution": "The crystal's structure or ground state is in some doubt; see the notes after the results.", "values": {"mean_charges_e": {"Mg": 1.6, "Au": -1.35, "Zn": 0.22}, "charges_of_unlike_sites_e": {"Zn1": 0.26, "Zn2": 0.21}, "mean_basin_volumes_Å3": {"Mg": 6.8, "Au": 26.0, "Zn": 15.5}}, "structure": {"cell": {"a": 4.235, "b": 7.755, "c": 8.302}, "sites": [["Mg", "2a", 0, 0, 0], ["Au", "4j", 0.5, 0, 0.1951], ["Zn", "2d", 0.5, 0, 0.5], ["Zn", "8l", 0, 0.1685, 0.339]], "relaxed_in": "r²SCAN", "starting_structure": "a calculated one from the Alexandria database"}, "ground_state": {"method": "r²SCAN", "program": "our DFT code", "energy_above_hull_meV_per_atom": 87, "magnetic_order": "none"}, "notes_on_the_results": {"notes": ["The remaining notes are on the crystal's structure and ground state.", "Started from a learned potential's guess instead, DFT relaxes the crystal into another form, with space group Immm and 16.16 Å³ per atom, which is 51 meV per atom lower, and which the energy above the hull doesn't count."]}, "run_times": {"this_property": ["Our DFT code, r²SCAN single point with Bader charges (8 atoms, 720 k-points): 28 s on 4 vCPUs (AMD EPYC)."]}}